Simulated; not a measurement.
{"formula": "Mn3O2F4", "space_group": "C2", "property": "effective masses", "method": {"name": "r²SCAN+U without spin–orbit coupling or phonons, as the bare bands' conductivity masses, averaged over each edge's carriers at 300 K", "program": "The DFT code and BoltzTraP2 26.3.1", "known_error": "We have no test on magnets, whose masses depend strongly on the functional and the U."}, "notes": ["A carrier's mass is the harmonic mean over directions.", "The distance to the next band is the least at one k-point, among the states within 0.1 eV of the edge.", "A density-of-states mass is that of one band with both spins which would hold as many carriers.", "The moments are held in their order, which a real crystal may have lost at 300 K. Another order, even of nearly the same energy, can halve or double a heavy mass.", "These masses can depend strongly on the U, and with the same U two codes differed by a quarter in one of our tests. Real carriers in such a crystal may hop as small polarons, which are left out.", "Coordinates of k are in the reciprocal axes of the conventional cell.", "The remaining notes are on the crystal's structure and ground state.", "In our tests on five chlorides and bromides, the gap in r²SCAN with a U was up to 1.5 eV too narrow. We have tested no fluoride, whose gap may be several eV too narrow.", "r²SCAN+U can choose the wrong magnetic order, or give one to a crystal that really has none."], "caution": "Some of these results are doubtful; see the notes after them.", "values": {"electron_mass_mₑ": 1.6, "electron_masses_by_direction_mₑ": {"at 9° from [10−1]": 0.95, "along b": 1.6, "at 13° from [101]": 5.0}, "electron_density_of_states_mass_mₑ": 2.1, "effective_density_of_conduction_states_at_300_K_per_cm3": 7.4e+19, "conduction_bottom_at": "zone-boundary point k = (0, 0, 0.5)", "distance_to_the_next_conduction_band_of_its_spin_eV": 0.03, "distance_to_the_conduction_bottom_of_the_other_spin_eV": 2.69, "hole_mass_mₑ": 1.8, "hole_masses_by_direction_mₑ": {"at 11° from [10−1]": 0.83, "along b": 3.1, "at 23° from the normal to the bc plane": 11}, "hole_density_of_states_mass_mₑ": 3.4, "effective_density_of_valence_states_at_300_K_per_cm3": 1.6e+20, "valence_top_at": "near k = (0.46, 0, −0.21)", "distance_to_the_next_valence_band_of_its_spin_eV": 0.3, "distance_to_the_valence_top_of_the_other_spin_eV": 1.92}, "structure": {"cell": {"a": 6.579, "b": 6.572, "c": 9.642, "beta": 91.41}, "sites": [["Mn", "2a", 0, 0.0016, 0], ["Mn", "2b", 0, 0.5, 0.5], ["Mn", "4c", 0.0061, 0.9645, 0.6756], ["Mn", "4c", 0.03, 0.5034, 0.1742], ["O", "4c", 0.0135, 0.6783, 0.329], ["O", "4c", 0.1823, 0.9879, 0.8323], ["F", "2a", 0, 0.3159, 0], ["F", "2a", 0, 0.6953, 0], ["F", "4c", 0.0075, 0.265, 0.3398], ["F", "4c", 0.1875, 0.9677, 0.4863], ["F", "4c", 0.2277, 0.9922, 0.1638]], "relaxed_in": "r²SCAN+U (U = 1.7 eV on Mn)", "starting_structure": "a calculated one from the Materials Project"}, "ground_state": {"method": "r²SCAN+U", "program": "dft", "energy_above_hull_meV_per_atom": 39, "magnetic_order": "ferromagnetic"}, "notes_on_the_results": {"notes": ["HSE06 puts the conduction bottom near k = (0.15, 0, −0.2), so the electrons' masses may differ from these.", "HSE06 puts the valence top near k = (0, 0.72, 0.5), so the holes' masses may differ from these.", "The gap of these bands, 0.25 eV, is well under HSE06's, 0.96, but HSE06 can overstate the gaps of such compounds, so either may be the nearer.", "The real crystal may be a metal, without these band edges.", "The remaining notes are on the crystal's structure and ground state.", "Another structure of this formula, one from the Materials Project in space group P4_2/mnm, lies 9 meV per atom below the crystal."]}, "run_times": {"this_property": ["r²SCAN+U single point with band energies, 6 runs (18 atoms, 192 k-points, spin-polarised): from 20 s (bands at 2 k-points) to 74 s (bands at 320 k-points) on 16 vCPUs (AMD EPYC), summing to 5.3 min.", "BoltzTraP2, band interpolation and Boltzmann transport (18 atoms, 4 bands, 599 irreducible k-points): 6 s on 4 vCPUs (AMD EPYC).", "Together these used 86 vCPU-minutes."]}}